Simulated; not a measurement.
{"formula": "Be2Si2AsP3", "space_group": "C2", "property": "lattice thermal conductivity", "of": {"temperature_K": 300}, "method": {"name": "the phonons' Boltzmann equation with three-phonon, four-phonon and isotope scattering, and wave-like tunnelling between branches, on forces from r²SCAN", "program": "The DFT code, phono3py 4.13 and FourPhonon 1.3, with our own scripts for the force constants", "known_error": "In our test of r²SCAN near 300 K on 44 crystals that are bonded in three dimensions, it lay typically 13% above single crystals' measured values and 50% above polycrystals', and one in ten was off by a factor of 2."}, "notes": ["As and P are ordered here on sites with like surroundings, over which a real sample may mix them at random. The conductivity is the ordered model's. Scattering by disorder is left out, so the disordered alloy's may be several times lower, above all where it mixes unlike masses.", "The conductivity is a mean over directions, for the perfect lattice as it is at 0 K, whether or not that survives to this temperature.", "The force constants were fitted to the forces in 178 randomly displaced supercells, with Born charges found by perturbation theory with r²SCAN.", "The strongest bonds set the cubic forces' share, which says little of a loosely held atom.", "The carriers' medians are weighted by the heat that each mode carries, and that of the free path needn't be the product of the other two. These medians follow whichever modes still carry the heat, so more scattering can raise them.", "Branches are counted from the lowest at each wavevector.", "The phonons' mesh has 1,210 wavevectors, and a listed mode's share of the heat is that of all its equivalent wavevectors together. The modes nearest Γ also stand for the longer waves that the mesh misses, so their shares, and those of the lowest frequencies, depend on the mesh.", "The grains' walls are taken to scatter every phonon. The values by axis within one grain have the bulk crystal's tunnelling.", "An element's sites are numbered in the order in which the structure lists them.", "Wavevectors q are in the reciprocal axes of the conventional cell.", "The remaining notes are on the crystal's structure and ground state.", "The gap in r²SCAN is typically 20 to 30% too narrow, by our tests."], "structure": {"cell": {"a": 11.519, "b": 5.168, "c": 5.174, "beta": 116.53}, "sites": [["Be", "4c", 0.128, 0, 0.8702], ["Si", "4c", 0.1268, 0.4867, 0.3824], ["As", "2a", 0, 0.761, 0], ["P", "2b", 0, 0.2283, 0.5], ["P", "4c", 0.25, 0.2424, 0.2379]], "relaxed_in": "r²SCAN", "starting_structure": "a calculated one from the Open Quantum Materials Database"}, "values": {"conductivity_W_per_m_K": 82, "conductivity_by_axis_W_per_m_K": {"a": 84, "b": 80, "c": 85}, "principal_conductivities_W_per_m_K": [80, 81, 86], "isotopically_pure_conductivity_W_per_m_K": 83, "conductivity_in_100_nm_grains_W_per_m_K": 21, "conductivity_by_axis_within_one_100_nm_grain_W_per_m_K": {"a": 20, "b": 21, "c": 22}, "frequency_below_which_heat_is_carried_in_100_nm_grains_cm-1": {"50%": 127, "90%": 232}, "percent_of_heat_by_the_lowest_three_branches_in_100_nm_grains": 61, "lattice_thermal_diffusivity_mm2_per_s": 45, "isochoric_heat_capacity_MJ_per_m3_K": 1.84, "heat_carriers": {"median_free_path_nm": 560, "median_speed_km_per_s": 4.2, "median_lifetime_ps": 130, "percent_of_heat_capacity_that_carries_half_the_heat": 1.2}, "frequency_below_which_heat_is_carried_cm-1": {"50%": 86, "90%": 179}, "percent_of_heat_by_frequency_cm-1": {"0 to 50": 17, "50 to 75": 26, "75 to 100": 20, "100 to 125": 17, "125 to 150": 7, "150 to 175": 3, "175 to 200": 4, "200 to 225": 3, "over 225": 4}, "percent_of_heat_by_branch": {"1": 39, "2": 28, "3": 20, "4": 2, "5": 2, "6": 2, "7 to 24": 7}, "modes_that_carry_the_most_heat": [{"branch": 1, "at": "q = (0, 1/11, 1/11)", "equivalent_wavevectors": 4, "frequency_cm-1": 37, "speed_km_per_s": 4.1, "lifetime_ps": 540, "percent_of_heat": 1.7}, {"branch": 1, "at": "q = (1/5, 1/11, 0)", "equivalent_wavevectors": 4, "frequency_cm-1": 35, "speed_km_per_s": 4.1, "lifetime_ps": 560, "percent_of_heat": 1.7}, {"branch": 3, "at": "q = (0, 1/11, 0)", "equivalent_wavevectors": 2, "frequency_cm-1": 44, "speed_km_per_s": 7.3, "lifetime_ps": 280, "percent_of_heat": 1.6}, {"branch": 3, "at": "q = (0, 1/11, 1/11)", "equivalent_wavevectors": 4, "frequency_cm-1": 73, "speed_km_per_s": 7.9, "lifetime_ps": 140, "percent_of_heat": 1.6}, {"branch": 3, "at": "q = (1/5, 1/11, 0)", "equivalent_wavevectors": 4, "frequency_cm-1": 70, "speed_km_per_s": 7.6, "lifetime_ps": 150, "percent_of_heat": 1.6}, {"branch": 3, "at": "q = (1/5, 0, 0)", "equivalent_wavevectors": 2, "frequency_cm-1": 49, "speed_km_per_s": 7.4, "lifetime_ps": 250, "percent_of_heat": 1.5}, {"branch": 1, "at": "q = (1/5, 0, −1/11)", "equivalent_wavevectors": 2, "frequency_cm-1": 31, "speed_km_per_s": 4.7, "lifetime_ps": 600, "percent_of_heat": 1.5}, {"branch": 3, "at": "q = (1/5, 1/11, −1/11)", "equivalent_wavevectors": 4, "frequency_cm-1": 75, "speed_km_per_s": 8.0, "lifetime_ps": 120, "percent_of_heat": 1.4}], "heat_capacity_weighted_anharmonic_linewidth_percent_of_frequency": 0.24, "cubic_forces_at_classical_thermal_displacements_percent_of_harmonic": 14, "four_phonon_percent_of_heat_carrying_phonons_scattering": 5, "tunnelling_percent_of_conductivity": 0}, "ground_state": {"method": "r²SCAN", "program": "dft", "energy_above_hull_meV_per_atom": 4, "magnetic_order": "none"}, "notes_on_the_results": {"notes": ["The direction of the lowest principal value lies along b.", "The conductivity would be 5% higher without four-phonon scattering, and unchanged in the relaxation-time approximation.", "Our own correction for the longest sound waves, which phono3py's mesh samples poorly, gives 11% of the conductivity.", "By the fitted force constants, the lowest optical mode at Γ is 169 cm⁻¹, with 41% of its kinetic energy on As, 33% on P (32% on P2) and 20% on Si; and the lowest mode of the waves that double the cell, at q = (1/2, 1/2, 1/2), is 114 cm⁻¹, with 64% of its kinetic energy on As, 16% on Si and 15% on P (15% on P1).", "A separate calculation of its harmonic spectrum, by frozen waves, found no imaginary mode at its own wavevectors."]}, "run_times": {"this_property": ["Drawing of randomly displaced supercells: 2 s on 4 vCPUs (AMD EPYC).", "r²SCAN single point, 70 runs: from 5 s (32 atoms, 18 k-points) to 18 s (40 atoms, 12 k-points) on 16 vCPUs (AMD EPYC), summing to 10 min.", "r²SCAN single point, 112 runs: from 7 s (24 atoms, 18 k-points) to 25 s (40 atoms, 2×2×2 k-mesh) on 4 vCPUs (AMD EPYC), summing to 27 min.", "r²SCAN DFPT permittivity and Born charges with their ground state (8 atoms, 144 k-points, 9×9×9 k-mesh for the density and further k-points of its own for the field's response): 37 s on 16 vCPUs (AMD EPYC).", "phono3py and FourPhonon, phonon Boltzmann transport with three-phonon scattering and randomly sampled four-phonon processes, after a fit of force constants to given forces (8 atoms, 1,210 three-phonon q-points): 4.3 min on 16 vCPUs (Intel Xeon).", "Together these used 5.8 vCPU-hours."]}}